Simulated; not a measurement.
{"formula": "CeZrSe4", "space_group": "C2/m", "property": "effective masses", "method": {"name": "r²SCAN+rVV10 without spin–orbit coupling or phonons, as the bare bands' conductivity masses, averaged over each edge's carriers at 300 K", "program": "The DFT code and BoltzTraP2 26.3.1"}, "notes": ["The layers lie in the bc plane.", "A carrier's mass is the harmonic mean over directions.", "The distance to the next band is the least at one k-point, among the states within 0.1 eV of the edge.", "A density-of-states mass gives the effective density of states at 300 K, and can lie under the conductivity mass where a band isn't parabolic.", "Values are capped at 50 mₑ. A heavier mass is only rough, and the interpolation's noise can make it far too light.", "Coordinates of k are in the reciprocal axes of the conventional cell.", "The remaining notes are on the crystal's structure and ground state.", "r²SCAN leaves the 4f electron of trivalent Ce at the Fermi level, which can make an insulator a metal. A partly filled 4f shell has several states in r²SCAN, and a calculation can end in one that is up to 0.1 eV per atom above the lowest."], "caution": "Some of these results are doubtful; see the notes after them.", "structure": {"cell": {"a": 12.551, "b": 3.994, "c": 6.986, "beta": 101.09}, "sites": [["Ce", "2a", 0, 0, 0], ["Zr", "2d", 0, 0.5, 0.5], ["Se", "4i", 0.1219, 0, 0.3885], ["Se", "4i", 0.3749, 0, 0.1433]], "relaxed_in": "r²SCAN+rVV10", "starting_structure": "a calculated one from the Alexandria database"}, "values": {"electron_mass_mₑ": 14, "electron_masses_by_direction_mₑ": {"along b": 6.9, "at 6° from c": 21, "at 6° from the normal to the bc plane": "over 50"}, "electron_mass_within_layers_mₑ": 10, "electron_density_of_states_mass_mₑ": 8.2, "effective_density_of_conduction_states_at_300_K_per_cm3": 5.9e+20, "conduction_bottom_at": "zone-boundary point k = (1, 0, −0.5)", "distance_to_the_next_conduction_band_eV": 0.07, "hole_mass_mₑ": 1.4, "hole_masses_by_direction_mₑ": {"at 8° from the normal to the bc plane": 0.82, "at 8° from c": 2.2, "along b": 2.4}, "hole_mass_within_layers_mₑ": 2.3, "hole_density_of_states_mass_mₑ": 2.8, "effective_density_of_valence_states_at_300_K_per_cm3": 1.2e+20, "valence_top_at": "near k = (0.2, 0.01, −0.3)", "distance_to_the_next_valence_band_eV": 0.2}, "ground_state": {"method": "r²SCAN+rVV10", "program": "dft", "energy_above_hull_meV_per_atom": 130, "magnetic_order": "none"}, "notes_on_the_results": {"notes": ["Electrons, whose edge lies at the zone-boundary point k = (1, 0, −0.5): 6.93 mₑ along b, 21.1 at 6° from c and 57 at 6° from the normal to the bc plane, with a harmonic mean of 14.3. Within the layers the mass runs from 6.93 mₑ along b to 21.2 along c, with a harmonic mean of 10.4. Their density-of-states mass, with all bands and valleys, is 8.20 mₑ. At the edge's own wavevector, the next band lies 0.20 eV higher. Among the states within 0.1 eV of the edge, that vertical distance falls to about 0.07 eV.", "HSE06 puts the conduction bottom near k = (0, 0.42, 0.5), so the electrons' masses may differ from these.", "The gap of these bands, 0.73 eV, is well under HSE06's with spin–orbit coupling, 1.46, so their edges may be other states than the real ones, or have other shapes.", "The conduction band may be cerium's 4f, which r²SCAN misplaces.", "The remaining notes are on the crystal's structure and ground state.", "At its size, the gap in r²SCAN+rVV10 is typically 20 to 40% too narrow, by our tests, and can be under half the real one.", "Its Ce comes out tetravalent, with no moment, which is doubtful in a compound without N, O, F or Cl: in our tests Ce was trivalent in all 30 such compounds that had a gap and a measured structure, though most of their formulas ask for that. So the real crystal, if it exists, may have moments on Ce, and then a narrower gap or none, whatever the method's usual error."], "on_the_method": {"known_error": "We have no test on bands as narrow as its electrons', whose masses depend strongly on the functional, and whose real carriers often hop as small polarons."}}, "run_times": {"this_property": ["r²SCAN+rVV10 single point with band energies, 5 runs (6 atoms, 128 k-points): from 9 s (bands at 262 k-points) to 12 s (bands at 320 k-points) on 16 vCPUs (Intel Xeon), summing to 55 s.", "r²SCAN+rVV10 single point with band energies (6 atoms, 128 k-points, bands at 1 k-point): 11 s on 4 vCPUs (Intel Xeon).", "BoltzTraP2, band interpolation and Boltzmann transport (6 atoms, 10 bands, 621 irreducible k-points): 10 s on 4 vCPUs (AMD EPYC).", "Together these used 16 vCPU-minutes."]}}